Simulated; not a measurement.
{"formula": "NiHfTe", "space_group": "Cmcm", "property": "optical response and colour of a metal", "method": {"name": "r²SCAN+rVV10", "program": "dft", "known_error": "In our tests on 21 metals, its reflectance near 633 nm missed the measured one by 4 percentage points in the median, but by 19 to 28 in copper, TiN and AuAl₂, and in an earlier test by 38 in VN."}, "notes": ["The spectrum is that of independent particles, without local fields or spin–orbit coupling. The free electrons' damping isn't calculated, but taken as 0.1 eV. The transitions between bands are smeared by 0.1 eV, and their lifetimes, which would smooth peaks and dips, are left out.", "A reflectance is a flat surface's at normal incidence, and the colour is that of its mirror reflection in daylight. They and ε are means over polarisations. The film is free-standing and has that mean ε, and the sunlight is AM1.5G. The sphere is far smaller than the wavelength, and a value for a range is a mean over photon energy.", "The lowest plasmon is taken as the first energy at which ε₁ rises through zero with an ε₂ under 2, or under 5 if that zero is sharp. The strongest peak of energy loss can lie far higher. Over 8 eV ε₁ often grazes zero, so the plasmon can be many eV wide, and another zero could have counted. Its energy hasn't been tested against measurement."], "caution": "Some of these results are doubtful; see the notes after them.", "values": {"unscreened_plasma_energy_of_free_electrons_eV": 4.38, "least_unscreened_plasma_energy_over_polarisations_eV": 0.76, "polarisation_of_plasmon_and_onset": "along a", "lowest_plasmon_eV": 17.64, "interband_onset_eV": null, "reflectance_percent": {"450 nm": 44, "550 nm": 46, "633 nm": 47, "650 nm": 47}, "permittivity_at_633_nm": {"ε1": 11, "ε2": 10}, "interband_ε2": {"0.5 eV": 18, "0.75 eV": 8.6, "1 eV": 6.3, "1.25 eV": 6.7, "1.5 eV": 5.7, "2 eV": 11, "3 eV": 10, "5 eV": 11}, "colour_CIELAB": {"L*": 74, "a*": -2, "b*": 2, "C*": 3}, "sunlight_absorbed_by_an_opaque_piece_percent": 50, "daylight_through_a_10_nm_film_percent": 29, "width_of_hyperbolic_range_eV": 1.33, "absorption_of_a_small_sphere_in_water_um2_per_um3": {"400 to 700 nm": 14, "700 to 1350 nm": 3.5}, "mean_interband_ε2_from_800_to_2500_nm": 7.9}, "structure": {"cell": {"a": 3.351, "b": 19.064, "c": 3.963}, "sites": [["Ni", "4c", 0, 0.0345, 0.25], ["Hf", "4c", 0, 0.4268, 0.25], ["Te", "4c", 0, 0.166, 0.25]], "relaxed_in": "r²SCAN+rVV10", "starting_structure": "a calculated one from the Alexandria database"}, "ground_state": {"method": "r²SCAN+rVV10", "program": "dft", "energy_above_hull_meV_per_atom": 108, "magnetic_order": "none"}, "notes_on_the_results": {"notes": ["The free electrons' plasma energy is 4.38 eV (7.2 along a, 0.8 along b and 2.2 along c). The plasmon is given for light polarised along a, where the crystal conducts best. That polarisation's ε₁ first rises through zero at 2.25 eV, but with an ε₂ of 10 that is too damped to count as a plasmon. The lowest zero that is sharp, or has little loss, is the plasmon at 17.64 eV.", "Up to 8 eV, the mean ε₂ of the transitions between bands has a local peak of 17 at 2.4 eV. For light polarised along a, the ε₂ of the transitions between bands is already over 1 at 0.3 eV, the lowest energy that is looked at, so no onset is given. A clear window, in which it stays under 1 just above the plasmon, is looked for only where the plasmon lies under 5 eV.", "At 633 nm, by axis, ε is −4.8 + 9.0i along a, 17 + 10i along b and 20 + 12i along c. Depending on the polarisation, it reflects 55% along a, 41% along b and 45% along c, a contrast of 13 points by the unrounded values.", "The absorption of a small sphere of it in water has no strong, clear peak between 0.5 and 5 eV, but rises to 42 μm² per μm³ by 5 eV. The sphere's plasmon needs ε₁ near −3.5 and a small ε₂.", "From 0.36 eV to 1.69 eV the crystal is hyperbolic: ε₁ is negative for one polarisation and positive for another, and in both larger in size than ε₂. The loss matters least at 1.00 eV, where ε is −53 + 13i along a, 17 + 5.6i along b and 10 + 5.7i along c. Its lower end is set by the positive ε₁, and just beyond it ε is 10 + 10i along b. Its upper end is set by the negative ε₁, and just beyond it ε is −8.2 + 8.3i along a.", "Local fields would change ε most for light polarised perpendicular to its layers. Its free electrons move almost only along one direction. Such a metal often opens a gap by a Peierls distortion, which needs a larger cell or less symmetry than the relaxation allows."]}, "run_times": {"this_property": ["r²SCAN+rVV10 single point with independent-particle optics (6 atoms, 560 k-points, 280-point k-mesh for the optics, 119 bands, k·p interpolation between the k-points): 78 s on 4 vCPUs (AMD EPYC)."]}}